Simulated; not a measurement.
{"formula": "Sr4MgFe2O6S2", "space_group": "P-4m2", "property": "phonon spectrum", "method": {"name": "harmonic phonons by finite displacements in r²SCAN", "program": "The DFT code for the forces and phonopy 4.13 for the interpolation, with our own scripts for the force constants and sums", "known_error": "In our tests of r²SCAN on magnetic insulators, mostly with a U, the highest optical frequency at Γ, without any longitudinal shift, was typically 1% from the measured one and at worst 35% (17 crystals), and the entropy, which lacks the spins' part, up to 22% too low (4)."}, "notes": ["The force constants are from frozen waves at 6 distinct wavevectors, on a superlattice that is at least 7 Å across.", "Its magnetic state has less symmetry than its space group, as has any distortion that comes with it, which can split modes, and where it makes two kinds of one named point, the softer is listed.", "The LO–TO splitting is from Born charges and ε∞ found by perturbation theory with PBEsol+U, on the crystal as relaxed in PBEsol+U, with a U of 3.5 eV on Fe, so the longitudinal modes and the highest frequency are less sure than the rest.", "The optical frequencies at Γ are without the shift of the longitudinal modes.", "On a superlattice under 10 Å across the displacements may be off by 5% or more, since it has few of the long waves on which they rest.", "The sums over the modes are given whether or not the crystal survives to each temperature, and leave out anharmonicity, thermal expansion and the spins' part.", "An instability between the calculated wavevectors could be missed, as could a weak one to a uniform strain.", "The Debye temperature is that of a Debye spectrum with the same mean frequency, and can lie far from the usual one, which rests on the sound waves.", "The dispersion's lines are in the reciprocal axes of the conventional cell, and run from Γ up to the wave that doubles the primitive cell. A point with * is interpolated, which is least sure for the lowest branches, and can make a real mode imaginary. At ζ = 0 the longitudinal modes have their shift for that direction. On a superlattice under 10 Å across, a low mode with * can be off by half or more, as one was in our test of HfVGe. The moments make some equivalent directions unlike. Each line is only one of those, and its indices don't say which.", "The remaining notes are on the crystal's structure and ground state.", "r²SCAN can choose the wrong magnetic order, or give one to a crystal that really has none."], "caution": "The crystal's structure or ground state is in some doubt; see the notes after the results.", "structure": {"cell": {"a": 3.877, "c": 16.111}, "sites": [["Sr", "2g", 0, 0.5, 0.192], ["Sr", "2g", 0, 0.5, 0.4141], ["Mg", "1a", 0, 0, 0], ["Fe", "2g", 0, 0.5, 0.6849], ["O", "2e", 0, 0, 0.2932], ["O", "2f", 0.5, 0.5, 0.2942], ["O", "2g", 0, 0.5, 0.567], ["S", "2g", 0, 0.5, 0.9037]], "relaxed_in": "r²SCAN", "starting_structure": "a calculated one from the Materials Project"}, "values": {"has_imaginary_modes": false, "highest_frequency_cm-1": 668, "optical_frequencies_at_gamma_cm-1": [59, 59, 84, 84, 109, 109, 112, 119, 124, 124, 158, 158, 165, 165, 174, 174, 185, 194, 207, 207, 227, 227, 250, 250, 262, 262, 270, 287, 287, 300, 300, 304, 304, 363, 439, 455, 546, 546, 549, 549, 622, 628], "highest_longitudinal_frequency_at_gamma_cm-1": 667, "frequencies_at_zone_boundary_cm-1": {"Z": [30, 30, 41, 41, 45, 76, 96, 96, 102, 102, 124, 124, 157, 157, 164, 166, 166, 171, 173, 173, 185, 227, 227, 228, 228, 250, 250, 262, 262, 270, 287, 287, 300, 300, 304, 304, 416, 455, 458, 546, 546, 549, 549, 628, 668], "R": [102, 104, 104, 106, 111, 112, 121, 121, 121, 126, 128, 137, 157, 158, 173, 174, 175, 176, 203, 208, 214, 218, 230, 253, 254, 277, 285, 296, 304, 306, 330, 342, 348, 364, 364, 367, 370, 433, 434, 518, 521, 533, 533, 606, 609], "X": [103, 104, 104, 111, 111, 113, 114, 121, 122, 125, 127, 137, 152, 160, 175, 175, 176, 178, 200, 206, 217, 219, 229, 253, 254, 277, 285, 296, 304, 306, 331, 342, 347, 364, 364, 367, 370, 433, 434, 518, 521, 533, 533, 606, 609], "M": [114, 114, 122, 122, 126, 126, 132, 132, 140, 147, 152, 152, 158, 166, 177, 177, 191, 193, 193, 202, 203, 209, 213, 234, 234, 286, 293, 293, 316, 321, 325, 327, 328, 342, 344, 352, 353, 372, 372, 489, 489, 539, 539, 653, 653], "A": [114, 114, 123, 123, 126, 126, 132, 133, 139, 146, 150, 150, 160, 166, 178, 178, 187, 193, 193, 202, 207, 210, 211, 233, 234, 285, 293, 293, 318, 321, 322, 328, 328, 342, 344, 352, 353, 372, 372, 489, 489, 539, 539, 653, 653]}, "dispersion_cm-1": {"(ζ, 0, 0)": {"ζ = 0": [0, 0, 0, 59, 59, 84, 87, 109, 109, 112, 119, 124, 124, 158, 158, 165, 172, 174, 185, 186, 194, 207, 207, 227, 231, 250, 250, 262, 262, 270, 287, 290, 300, 302, 304, 363, 416, 439, 455, 546, 547, 549, 598, 622, 628], "ζ = 1/4*": [71, 72, 83, 91, 93, 97, 109, 114, 122, 123, 132, 146, 152, 153, 157, 167, 170, 174, 195, 203, 204, 211, 219, 239, 246, 254, 261, 261, 286, 300, 304, 315, 330, 334, 349, 386, 406, 408, 427, 530, 534, 537, 572, 616, 625], "ζ = 1/2": [103, 104, 104, 111, 111, 113, 114, 121, 122, 125, 127, 137, 152, 160, 175, 175, 176, 178, 200, 206, 217, 219, 229, 253, 254, 277, 285, 296, 304, 306, 331, 342, 347, 364, 364, 367, 370, 433, 434, 518, 521, 533, 533, 606, 609]}, "(ζ, ζ, 0)": {"ζ = 0": [0, 0, 0, 59, 59, 84, 87, 109, 109, 112, 119, 124, 124, 158, 158, 165, 172, 174, 185, 186, 194, 207, 207, 227, 231, 250, 250, 262, 262, 270, 287, 290, 300, 302, 304, 363, 416, 439, 455, 546, 547, 549, 598, 622, 628], "ζ = 1/4*": [85, 93, 93, 104, 111, 121, 123, 124, 128, 134, 137, 150, 151, 163, 166, 176, 184, 190, 198, 202, 208, 221, 228, 242, 244, 248, 285, 297, 297, 302, 305, 306, 316, 320, 338, 373, 384, 446, 459, 470, 470, 541, 566, 638, 643], "ζ = 1/2": [114, 114, 122, 122, 126, 126, 132, 132, 140, 147, 152, 152, 158, 166, 177, 177, 191, 193, 193, 202, 203, 209, 213, 234, 234, 286, 293, 293, 316, 321, 325, 327, 328, 342, 344, 352, 353, 372, 372, 489, 489, 539, 539, 653, 653]}, "(0, 0, ζ)": {"ζ = 0": [0, 0, 0, 59, 59, 84, 84, 109, 109, 112, 124, 124, 126, 158, 158, 165, 165, 174, 174, 185, 203, 207, 227, 227, 233, 250, 250, 262, 262, 270, 287, 287, 300, 300, 304, 304, 413, 455, 457, 546, 546, 549, 549, 628, 667], "ζ = 1/4*": [17, 17, 28, 51, 51, 89, 89, 92, 106, 106, 124, 124, 145, 157, 157, 166, 166, 174, 174, 184, 188, 218, 227, 227, 232, 250, 250, 262, 262, 270, 287, 287, 300, 300, 304, 304, 414, 455, 457, 546, 546, 549, 549, 628, 668], "ζ = 1/2": [30, 30, 41, 41, 45, 76, 96, 96, 102, 102, 124, 124, 157, 157, 164, 166, 166, 171, 173, 173, 185, 227, 227, 228, 228, 250, 250, 262, 262, 270, 287, 287, 300, 300, 304, 304, 416, 455, 458, 546, 546, 549, 549, 628, 668]}}, "density_of_states": {"bin_width_cm-1": 40, "percent_of_modes": [0, 2, 12, 16, 11, 11, 8, 10, 9, 3, 3, 3, 2, 5, 1, 3, 1]}, "mean_frequency_cm-1": 266, "mean_frequency_by_element_cm-1": {"Sr": 139, "Mg": 256, "Fe": 265, "O": 372, "S": 207}, "debye_temperature_of_the_mean_frequency_K": 510, "widest_gap_cm-1": 7, "branch_groups": [{"branches": 43, "range_cm-1": [0, 599], "kinetic_energy_percent": {"O": 37, "Sr": 28, "S": 14, "Fe": 14}}, {"branches": 2, "range_cm-1": [606, 668], "kinetic_energy_percent": {"O": 95}}], "zero_point_energy_meV_per_atom": 49.4, "vibrational_free_energy_meV_per_atom": {"50 K": 49, "100 K": 47, "200 K": 35, "298 K": 14, "600 K": -91, "1000 K": -287}, "vibrational_entropy_J_per_K_mol_atoms": {"50 K": 1.5, "100 K": 6.5, "200 K": 16.7, "298 K": 24.7, "600 K": 40.6, "1000 K": 53.0}, "isochoric_heat_capacity_J_per_K_mol_atoms": {"50 K": 3.9, "100 K": 10.9, "200 K": 18.3, "298 K": 21.3, "600 K": 23.9, "1000 K": 24.6}, "isochoric_specific_heat_at_298_K_J_per_g_K": 0.494, "mean_on_site_force_constant_N_per_m": {"Sr": 114, "Mg": 105, "Fe": 276, "O": 152, "S": 91}, "rms_displacement_along_one_axis_at_298_K_Å": {"Sr": 0.08, "Mg": 0.093, "Fe": 0.067, "O": 0.089, "S": 0.092}, "rms_displacement_along_one_axis_at_0_K_Å": {"Sr": 0.04, "Mg": 0.057, "Fe": 0.038, "O": 0.059, "S": 0.054}, "rms_displacement_by_axis_at_298_K_Å": {"Sr": {"c": 0.077, "perpendicular to c": 0.081}, "Mg": {"c": 0.082, "perpendicular to c": 0.099}, "Fe": {"c": 0.073, "perpendicular to c": 0.064}, "O": {"c": 0.092, "perpendicular to c": 0.087}, "S": {"c": 0.091, "perpendicular to c": 0.092}}}, "ground_state": {"method": "r²SCAN", "program": "dft", "energy_above_hull_meV_per_atom": 84, "magnetic_order": "antiferromagnetic"}, "notes_on_the_results": {"notes": ["The zone's boundary is listed only where a wave doubles the cell. The softest mode there has 61% of its kinetic energy on Sr, 20% on Fe and 17% on O, and moves the atoms mostly perpendicular to c.", "The forces are those of its calculated antiferromagnetic order at 0 K.", "The remaining notes are on the crystal's structure and ground state.", "Learned potentials relaxed some other structures of this formula and put them higher, and DFT didn't calculate them, so one may still be lower.", "Without a U, the gap in r²SCAN of a compound with moments on an open d shell can be several times too narrow."]}, "run_times": {"this_property": ["r²SCAN single point, 118 runs (spin-polarised): from 39 s (30 atoms, 60 k-points) to 5.3 min (60 atoms, 30 k-points) on 16 vCPUs, summing to 3.9 h.", "PBEsol+U single point (30 atoms, 18 k-points, spin-polarised): 70 s on 4 vCPUs (Intel Xeon).", "PBEsol+U single point (30 atoms, 100 k-points, spin-polarised): 28 s on 16 vCPUs (Intel Xeon).", "PBEsol+U relaxation (30 atoms, 18 k-points, spin-polarised, 6 steps): 30 s on 16 vCPUs (Intel Xeon).", "PBEsol+U single point with band energies, 2 runs (30 atoms, 100 k-points, spin-polarised): 57 s (bands at 39 k-points) and 58 s (bands at 12 k-points) on 16 vCPUs (Intel Xeon).", "PBEsol+U DFPT permittivity and Born charges with their ground state (30 atoms, 32 k-points, further k-points of its own for the field's response, spin-polarised): 67 s on 16 vCPUs (Intel Xeon).", "phonopy, phonon spectrum and thermal properties from given force constants (15 atoms): 2 s on 4 vCPUs (AMD EPYC).", "phonopy, phonon density of states from given force constants (15 atoms): 2 s on 4 vCPUs (AMD EPYC).", "phonopy, phonon dispersion from given force constants (15 atoms): 1 s on 4 vCPUs (AMD EPYC).", "Together these used 64 vCPU-hours."]}}